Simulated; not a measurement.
{"formula": "LuPS4", "space_group": "P2_1/c", "property": "dielectric response", "method": {"name": "r²SCAN perturbation theory for the field, and r²SCAN+rVV10 finite displacements for the vibrations, at 0 K", "program": "dft", "known_error": "In our tests against measurements, in r²SCAN, electronic permittivities of main-group and closed-shell compounds were typically 4% too high (65 crystals), and static ones under 20 were 4% off (85, mostly measured at room temperature)."}, "notes": ["The indices and the reflectance, at normal incidence, hold well below the gap and above the vibrations, and the polarisability is by Clausius and Mossotti's relation. A single permittivity is a mean over directions, and the single index and the reflectance follow from the mean electronic permittivity. The principal indices are listed lowest first, and the birefringence is their spread.", "Tensors have x along a and y in the plane of a and b, and a Born tensor is that of the atom at its site's listed position, with a row for each direction of the field. An element's sites are numbered in the structure's order.", "The listed frequencies are harmonic, at Γ and transverse, with each degenerate set given once. Stability away from Γ wasn't calculated.", "The remaining notes are on the crystal's structure and ground state.", "The gap in r²SCAN+rVV10 is typically 20 to 30% too narrow, by our tests."], "values": {"static_permittivity": 7.89, "electronic_permittivity": 4.97, "ionic_permittivity": 2.92, "refractive_index": 2.23, "principal_refractive_indices": [2.035, 2.279, 2.362], "birefringence": 0.327, "reflectance_below_the_gap": 0.145, "electronic_polarisability_Å3_per_formula_unit": 18.7, "static_permittivity_tensor": [[6.2, 0, -2.31], [0, 8.82, 0], [-2.31, 0, 8.66]], "electronic_permittivity_tensor": [[4.49, 0, -0.61], [0, 5.19, 0], [-0.61, 0, 5.24]], "born_charges_e": [{"site": "Lu", "mean": 3.21, "tensor": [[2.67, 0.24, -1.1], [-0.01, 3.41, 0.25], [-0.9, 0.08, 3.54]]}, {"site": "P", "mean": 2.51, "tensor": [[1.81, -0.16, -0.58], [-0.39, 2.52, 0.08], [-0.83, 0.13, 3.19]]}, {"site": "S1", "mean": -1.48, "tensor": [[-1.49, 0.21, 0.45], [0.21, -1.41, 0.17], [0.46, 0.18, -1.56]]}, {"site": "S2", "mean": -1.45, "tensor": [[-0.77, 0.03, 0.44], [0.13, -2.06, 0.5], [0.32, 0.29, -1.52]]}, {"site": "S3", "mean": -1.41, "tensor": [[-0.93, -0.04, 0.48], [-0.07, -1.82, -0.29], [0.49, -0.1, -1.48]]}, {"site": "S4", "mean": -1.37, "tensor": [[-1.3, 0.21, 0.32], [0.28, -0.64, -0.13], [0.46, -0.23, -2.17]]}], "infrared_active_frequencies_cm-1": [53, 58, 86, 96, 103, 138, 140, 144, 147, 156, 156, 166, 177, 193, 195, 206, 233, 251, 255, 271, 284, 287, 295, 316, 317, 424, 426, 525, 535, 542, 550, 606, 639], "permittivity_that_each_adds": [0.01, 0.0, 0.14, 0.29, 0.03, 0.07, 0.1, 0.28, 0.0, 0.71, 0.12, 0.02, 0.22, 0.06, 0.05, 0.0, 0.01, 0.01, 0.1, 0.0, 0.01, 0.13, 0.0, 0.0, 0.11, 0.0, 0.0, 0.17, 0.0, 0.0, 0.09, 0.17, 0.0], "other_optical_frequencies_cm-1": [51, 56, 77, 81, 82, 92, 93, 107, 136, 144, 151, 154, 154, 166, 178, 180, 208, 216, 218, 245, 262, 265, 265, 269, 286, 288, 314, 321, 422, 423, 527, 535, 549, 553, 604, 609], "highest_polar_longitudinal_frequency_cm-1": 639}, "structure": {"cell": {"a": 8.128, "b": 6.43, "c": 12.464, "beta": 122.48}, "sites": [["Lu", "4e", 0.0608, 0.1761, 0.1662], ["P", "4e", 0.2009, 0.2272, 0.4661], ["S", "4e", 0.0871, 0.7332, 0.5894], ["S", "4e", 0.2346, 0.5439, 0.8917], ["S", "4e", 0.2547, 0.0522, 0.8696], ["S", "4e", 0.3738, 0.2458, 0.6556]], "relaxed_in": "r²SCAN+rVV10", "starting_structure": "a measured one from the Crystallography Open Database"}, "ground_state": {"method": "r²SCAN+rVV10", "program": "dft", "energy_above_hull_meV_per_atom": 0, "magnetic_order": "none"}, "notes_on_the_results": {"notes": ["Light that passes straight through the layers has indices of 2.279 and 2.361, which differ by 0.082.", "For a field straight across the layers the static permittivity is 4.82. Of the 2.92 that the ions add to the mean permittivity, 0.71 comes from the vibration at 156 cm⁻¹ (kinetic energy 43% S, 43% Lu and 14% P), 0.29 from that at 96 cm⁻¹ (70% S and 26% Lu) and 0.28 from that at 144 cm⁻¹ (54% S, 30% Lu and 17% P). The lowest vibration that adds 0.1 or more is at 86 cm⁻¹ (76% Lu and 22% S), and adds 0.14. The polar vibrations' mean frequency, weighted by what each adds and taken over inverse squares, is 151 cm⁻¹.", "The lowest optical vibration's kinetic energy is 77% Lu and 19% S, and the highest one's 63% P and 37% S.", "The structure's symmetry forbids piezoelectricity."]}, "run_times": {"this_property": ["r²SCAN+rVV10 finite-difference Γ-point phonons with their ground state (24 atoms, 36 k-points): 9.8 min on 16 vCPUs (Intel Xeon).", "r²SCAN DFPT permittivity and Born charges with their ground state (24 atoms, 36 k-points, further k-points of its own for the field's response): 66 s on 16 vCPUs (AMD EPYC).", "Together these used 2.9 vCPU-hours."]}}